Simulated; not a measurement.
{"formula": "Mg2B25", "space_group": "P-4n2", "property": "relaxed structure and formation energy", "method": {"name": "r²SCAN", "program": "dft", "known_error": "On alloys and other crystals with few anions or none in our tests, it missed measured formation enthalpies by 0.05 eV per atom and volumes by 1.5% on average. Its competing phases and elements may have used any of our builds. Put on one zero, their energies agreed within 0.13 meV per atom in nine of ten, but about one magnetic run in fifty ended in another state."}, "notes": ["A learned potential took the relaxation's first steps, and DFT finished it. No distortion of lower symmetry was looked for, except any that an order of spins or orbitals brings, so the crystal may be unstable against one.", "A label such as Mg1 counts that element's sites, in the structure's order.", "The formation energy is relative to hcp Mg and α-rhombohedral B.", "Our list of phases has no other structure of this formula, so none was compared.", "r²SCAN can choose the wrong magnetic order, or give one to a crystal that really has none."], "caution": "Some of these results are doubtful; see the notes after them.", "values": {"formation_energy_eV_per_atom": -0.101, "energy_above_hull_meV_per_atom": 0, "cohesive_energy_eV_per_atom": 5.96, "band_gap_eV": 0.38, "gap_is_direct": false, "least_direct_gap_eV": 0.6, "density_g_per_cm3": 2.55, "volume_Å3_per_atom": 7.68, "magnetic_order": "antiferromagnetic", "kind_of_order_is_decided_in_this_method": true, "net_moment_μB_per_formula_unit": 0.0, "dimensions_of_bonding": 3, "is_polar": false, "nearest_neighbours_Å": {"B–B": 1.68, "Mg–B": 2.13}, "neighbours": {"Mg1": "14 B (4 at 2.29, 4 at 2.33 and 6 at 2.53 Å)", "Mg2": "8 B (4 at 2.13 and 4 at 2.47 Å) [4 more B at 2.71 Å]", "B1": "4 B at 1.75 Å and 2 Mg at 2.53 Å", "B2 and B3": "6 B at 1.77 to 1.94 Å and 1 Mg at 2.33 to 2.47 Å", "B4 and B5": "6 B at 1.73 to 2.05 Å and 1 Mg at 2.13 to 2.29 Å", "B6": "6 B at 1.73 to 1.82 Å and 1 Mg at 2.53 Å", "B7": "6 B at 1.68 to 1.82 Å"}, "lowest_mixture_of_other_formulas": [{"formula": "MgB7", "space_group": "Imma", "share_of_atoms": 0.593, "formation_energy_eV_per_atom": -0.16, "structure_is_from": "the Materials Project"}, {"formula": "B", "share_of_atoms": 0.407}], "energy_above_that_mixture_meV_per_atom": -6}, "structure": {"cell": {"a": 9.063, "c": 5.051}, "sites": [["Mg", "2a", 0, 0, 0], ["Mg", "2c", 0, 0.5, 0.25], ["B", "2b", 0, 0, 0.5], ["B", "8i", 0.0773, 0.2407, 0.9149], ["B", "8i", 0.0807, 0.3264, 0.5983], ["B", "8i", 0.0921, 0.7694, 0.0878], ["B", "8i", 0.0997, 0.6921, 0.4154], ["B", "8i", 0.1211, 0.1343, 0.619], ["B", "8i", 0.2371, 0.2527, 0.4156]], "relaxed_in": "r²SCAN", "before_relaxation": {"source": "a guess, made by putting other elements into another crystal's structure, and relaxing or resizing it with learned potentials", "space_group": "P-4n2", "cell": {"a": 9.058, "c": 5.069}, "sites": [["Mg", "2a", 0, 0, 0], ["Mg", "2c", 0, 0.5, 0.25], ["B", "2b", 0, 0, 0.5], ["B", "8i", 0.0772, 0.2429, 0.9167], ["B", "8i", 0.0795, 0.3259, 0.5977], ["B", "8i", 0.0936, 0.7688, 0.0856], ["B", "8i", 0.1014, 0.6941, 0.4163], ["B", "8i", 0.1185, 0.1327, 0.6246], ["B", "8i", 0.2352, 0.2528, 0.4162]]}}, "notes_on_the_results": {"notes": ["The hull is built from a list of measured and predicted phases of these elements, in the same method. Most of those were relaxed by a learned potential and then loosely by DFT, which in a few left the potential's cell as it was. Unlike the crystal, the competing phases and elements weren't searched for opposed orders of spins that no one atom holds, which could lower some of them.", "The relaxed crystal is itself among the listed phases, one built by analogy with a form of Mg₂B₂₄C.", "Each spin is spread over several atoms or lies between them. The spin density's absolute value adds up to 0.92 μB per formula unit, and the moments within atomic spheres, without their signs, to 0.35. The state that counts as parallel spins has a net moment of 0.98 μB per formula unit.", "The band gap is indirect, from X to a point near k = (0, 0, 0.3). The least direct gap lies at a point near k = (0.5, 0.26, 0). Here k is in the reciprocal axes of the conventional cell.", "In r²SCAN, a gap as narrow as this crystal's is often half the real one, or less."]}, "run_times": {"relaxation_and_ground_state": ["The learned potential PET-MAD, first guess at the structure, which DFT may not use (54 atoms): 21 s on 4 vCPUs (AMD EPYC).", "r²SCAN single point, 18 runs: from 12 s (54 atoms, 80 k-points, light settings) to 6.4 min (108 atoms, 32 k-points, spin-polarised, light settings) on 16 vCPUs, summing to 28 min.", "r²SCAN single point, 14 runs (spin-polarised): from 35 s (54 atoms, 54 k-points, light settings) to 7.4 min (108 atoms, 24 k-points, light settings) on 4 vCPUs (Intel Xeon), summing to 28 min.", "r²SCAN relaxation, 2 runs (54 atoms, 6 steps): 26 s (90 k-points) and 51 s (80 k-points, spin-polarised) on 16 vCPUs (AMD EPYC).", "r²SCAN single point with band energies, 3 runs (54 atoms, 250 k-points, spin-polarised): from 1.8 min (bands at 25 k-points) to 2.1 min (bands at 9 k-points) on 16 vCPUs (Intel Xeon), summing to 5.6 min.", "Together these used 11 vCPU-hours."]}}